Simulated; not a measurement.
{"formula": "Ca3In2Si3O12", "space_group": "Ia-3d", "property": "point defect", "of": {"defect": "Al on Si's site"}, "method": {"name": "HSE06 supercell at one k-point, with the atoms held where r²SCAN left them after a search in PBEsol, and corrected for its size", "program": "VASP 6.6.1, with our DFT code for the band gap and the permittivities, and pydefect 0.10.1 for the correction", "known_error": "Only two deep acceptors' levels were checked, which were 0.06 and 0.13 eV deeper than measured; it binds localised holes less deeply than our study in r²SCAN, by up to 2 eV in the widest gaps."}, "notes": ["Charges from +1 to −1 were calculated, in a supercell of 80 atoms whose images lie 10.7 Å apart. There, at one mean-value k-point, away from Γ, VASP relaxed ten defect structures with PBEsol, and then, with r²SCAN, the best at each charge that the defect held. A relaxation stops, often at its first step in the second functional, once it is predicted to gain under 4 meV more in the first or 8 meV in the second, and that gain is counted. One that runs out of steps may have up to 50 meV left. The size correction (after Kumagai and Oba) uses a static permittivity of 9.6.", "This Al has no valence electron left to give once the defect's charge is −1, so at +1 the further holes are on the host's atoms. Only the nearest neighbours are listed, so longer bonds may be left out.", "The remaining notes are on the crystal's structure and ground state.", "The gap in r²SCAN is typically 20 to 30% too narrow, by our tests."], "caution": "Some of these results are doubtful; see the notes after them.", "structure": {"cell": {"a": 12.331}, "sites": [["Ca", "24c", 0.125, 0, 0.25], ["In", "16a", 0, 0, 0], ["Si", "24d", 0.375, 0, 0.25], ["O", "96h", 0.0404, 0.0528, 0.6611]], "relaxed_in": "r²SCAN", "starting_structure": "a calculated one from the Materials Project"}, "values": {"host_band_gap_eV": 5.66, "stable_charges": [1, 0, -1], "further_charges_may_be_stable": true, "transition_levels": [{"charges": "+1/0", "above_valence_band_eV": 0.43, "below_conduction_band_eV": 5.24}, {"charges": "0/-1", "above_valence_band_eV": 0.99, "below_conduction_band_eV": 4.67}]}, "ground_state": {"method": "r²SCAN", "program": "our DFT code", "energy_above_hull_meV_per_atom": 0, "magnetic_order": "none"}, "notes_on_the_results": {"notes": ["VASP then ran HSE06 on four of the defect's structures and on the perfect cell, with the atoms held. Those are the states that were stable in r²SCAN or might become so, and the hybrid hasn't tested any other charge. The valence-band top is the perfect cell's highest level, moved by r²SCAN's step from its k-point to the true top, and the gap of 5.7 eV is HSE06's by our DFT code.", "As the Fermi level rises through the gap, the defect's charge goes from +1 to 0, then −1. (+1/0) lies 0.43 eV above the valence-band top and 5.24 eV below the conduction-band bottom. (0/−1) lies 0.99 eV above the valence-band top and 4.67 eV below the conduction-band bottom.", "Counting from the valence-band top, the study from r²SCAN's energies, in the same gap, has (0/−1) at 1.62 eV. That study's energy at a charge of 0 isn't plain r²SCAN's, whose self-interaction tends to spread a carrier. The trapped hole's energy is taken from its orbital, as calculated in the same structure without that carrier.", "At a charge of −1, it has 4 O at 1.77 Å, where Si had 4 O at 1.65 Å. At a charge of 0, with one unpaired electron and 68% of the atoms' spin on one O, it has 4 O at 1.75 to 1.82 Å, where Si had 4 O at 1.65 Å. At a charge of +1, it has 4 O at 1.69 to 1.77 Å, where Si had 4 O at 1.65 Å, and lies 0.4 Å off the site.", "At a charge of +1, HSE06 leaves a force of 0.8 eV/Å, net of any in the perfect cell, on an atom, so that state might gain up to some tenths of an eV by relaxing. With self-interaction taken out, the study in r²SCAN traps a hole 1.62 eV from the valence-band top, at a charge of 0. Methods can differ by half an eV or more on such a carrier, even on one structure.", "No starting structure put a second hole into the first one's distortion, so a state with two may lie lower than any here, which would deepen its level or add one.", "In the study in r²SCAN, the last hole at a charge of +1 is bound hardly more deeply, if at all, than one that traps itself in the perfect crystal, which gains 0.88 eV with its self-interaction avoided. So it may belong or pass to the host, and that charge may not be stable. HSE06 often makes so wide a gap too narrow, by a few tenths of an eV or, in the widest, by over 2 eV, so levels may lie further from one edge or both than is given, and one just inside the true gap may be missed."]}, "run_times": {"this_property": ["Our DFT code, r²SCAN single point (80 atoms, 3×3×3 k-mesh): 11 s on 16 vCPUs (AMD EPYC).", "Our DFT code, HSE06 single point (80 atoms, 2×2×2 k-mesh): 2.9 min on 32 vCPUs (AMD EPYC).", "Our DFT code, r²SCAN single point with band energies (80 atoms, 3×3×3 k-mesh, bands at 4 k-points): 12 s on 16 vCPUs (AMD EPYC).", "Our DFT code, r²SCAN DFPT Γ-point phonons, permittivity and Born charges with their ground state (80 atoms, 3×3×3 k-mesh, further k-points of its own for the field's response): 5.4 min on 16 vCPUs (AMD EPYC).", "pydefect, finite-size charge corrections, 18 runs: 2 to 4 s each on 4 vCPUs (AMD EPYC), summing to 45 s.", "Its runs, timed or not, include those on the perfect crystal, and the semilocal search for the defect's structures."]}}